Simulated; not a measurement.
{"formula": "RbYbP4O12", "space_group": "P2_1/c", "property": "effective masses", "method": {"name": "r²SCAN without spin–orbit coupling or phonons, as the bare bands' conductivity masses, averaged over each edge's carriers at 300 K", "program": "The DFT code and BoltzTraP2 26.3.1"}, "notes": ["A carrier's mass is the harmonic mean over directions.", "The distance to the next band is the least at one k-point, among the states within 0.1 eV of the edge.", "A density-of-states mass is that of one band with both spins which would hold as many carriers.", "Spin–orbit coupling on its heavy atoms can change the masses markedly.", "The moments are held in their order, which a real crystal may have lost at 300 K. Another order, even of nearly the same energy, can halve or double a heavy mass.", "Values are capped at 50 mₑ. A heavier mass is only rough, and the interpolation's noise can make it far too light.", "Coordinates of k are in the reciprocal axes of the conventional cell.", "The remaining notes are on the crystal's structure and ground state.", "r²SCAN binds trivalent Yb too weakly, by about 0.6 eV for each Yb atom beyond its usual error, and divalent YbCl₂ by 0.4, in our tests against measurement. It also puts Yb's filled 4f levels too high, which narrows the gap of a compound of divalent Yb or closes it.", "Beside the open 4f shell of trivalent Ce, Eu or Yb, the gap in r²SCAN usually opens at the 4f levels, and was 4 to 8 times too narrow in our tests on five oxides.", "With spin–orbit coupling a gap in r²SCAN is usually too narrow, so it needn't be nearer the real one than the gap without.", "r²SCAN can choose the wrong magnetic order, or give one to a crystal that really has none."], "caution": "Some of these results are doubtful; see the notes after them.", "values": {"electron_mass_mₑ": "over 50", "electron_masses_by_direction_mₑ": {"along b": "over 50", "at 4° from the normal to the bc plane": "over 50", "at 4° from c": "over 50"}, "electron_density_of_states_mass_mₑ": 22, "effective_density_of_conduction_states_at_300_K_per_cm3": 2.6e+21, "conduction_bottom_at": "zone-boundary point k = (0.5, 0, 0)", "distance_to_the_next_conduction_band_of_its_spin_eV": 0.0, "distance_to_the_conduction_bottom_of_the_other_spin_eV": "over 5", "hole_mass_mₑ": "over 50", "hole_masses_by_direction_mₑ": {"along b": 38, "at 14° from a": "over 50", "at 14° from the normal to the ab plane": "over 50"}, "hole_density_of_states_mass_mₑ": 12, "effective_density_of_valence_states_at_300_K_per_cm3": 1.1e+21, "valence_top_at": "Γ", "distance_to_the_next_valence_band_of_its_spin_eV": 0.0, "distance_to_the_valence_top_of_the_other_spin_eV": 0.21}, "structure": {"cell": {"a": 10.23, "b": 8.811, "c": 12.694, "beta": 124.17}, "sites": [["Rb", "4e", 0.2344, 0.0619, 0.0434], ["Yb", "4e", 0.3159, 0.727, 0.8169], ["P", "4e", 0.0246, 0.0244, 0.2791], ["P", "4e", 0.1988, 0.6123, 0.024], ["P", "4e", 0.3261, 0.1712, 0.3679], ["P", "4e", 0.3892, 0.0919, 0.7419], ["O", "4e", 0.0369, 0.5511, 0.9001], ["O", "4e", 0.0725, 0.5859, 0.7173], ["O", "4e", 0.1347, 0.5938, 0.3022], ["O", "4e", 0.155, 0.157, 0.3447], ["O", "4e", 0.1638, 0.7147, 0.0986], ["O", "4e", 0.2676, 0.0472, 0.5962], ["O", "4e", 0.2798, 0.2101, 0.7554], ["O", "4e", 0.2988, 0.671, 0.9822], ["O", "4e", 0.3709, 0.0265, 0.3358], ["O", "4e", 0.4237, 0.5425, 0.3246], ["O", "4e", 0.4303, 0.2442, 0.4942], ["O", "4e", 0.4759, 0.6768, 0.7433]], "relaxed_in": "r²SCAN", "starting_structure": "a measured one from the Crystallography Open Database"}, "ground_state": {"method": "r²SCAN", "program": "dft", "energy_above_hull_meV_per_atom": 0, "magnetic_order": "ferromagnetic", "kind_of_order_is_decided_in_this_method": false}, "notes_on_the_results": {"notes": ["The conduction band comes within 0.02 eV of its bottom at Γ too.", "Electrons, whose edge lies at the zone-boundary point k = (0.5, 0, 0): 390 mₑ along b, 630 at 4° from the normal to the bc plane and 3400 at 4° from c, with a harmonic mean of 670. Their band comes within 0.02 eV of that edge at Γ, where the gap counts as direct. Their density-of-states mass, that of one band with both spins which would hold as many carriers as all their valleys do, is 22.1 mₑ. Two bands of one spin meet at the edge, to within 5 meV. The other spin's edge lies about 5.11 eV higher.", "Holes, whose edge lies at Γ: 37.5 mₑ along b, 73 at 14° from a and 160 at 14° from the normal to the ab plane, with a harmonic mean of 64. Their density-of-states mass, that of one band with both spins which would hold as many carriers as all their valleys do, is 12.3 mₑ. At the edge's own wavevector, the next band of its spin lies 0.02 eV lower. Among the states within 0.1 eV of the edge, that vertical distance falls to zero. The other spin's edge lies about 0.21 eV lower.", "The gap of these bands, 1.09 eV, is well under HSE06's, 5.02, so their edges may be other states than the real ones, or have other shapes.", "A check of the slopes at some points suggests that the interpolation makes the holes about 11% too heavy.", "The remaining notes are on the crystal's structure and ground state.", "The magnetic order is undecided, since the lowest states are too close to rank with confidence.", "The ground state's band edges weren't searched for again with spin–orbit coupling, so its gap with that may be too wide."], "on_the_method": {"known_error": "We have no test on magnets or on bands as narrow as its electrons' and holes', whose masses depend strongly on the functional, and whose real carriers often hop as small polarons."}}, "run_times": {"this_property": ["r²SCAN single point with band energies, 7 runs (72 atoms, 48 k-points, spin-polarised): from 1.9 min (bands at 1 k-point) to 11 min (bands at 160 k-points) on 16 vCPUs (Intel Xeon), summing to 50 min.", "BoltzTraP2, band interpolation and Boltzmann transport (72 atoms, 34 bands, 44 irreducible k-points): 5 s on 4 vCPUs (Intel Xeon).", "Together these used 13 vCPU-hours."]}}